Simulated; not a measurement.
{"formula": "Cs2KFe(CN)6", "space_group": "P2_1/c", "property": "band gap and magnetic moments under pressure", "method": {"name": "r²SCAN, from cells of slightly less and more volume with the shape and atoms relaxed, at 0 K", "program": "dft", "known_error": "In our tests of r²SCAN on nine mostly stiff crystals without moments, the gap's dE/d ln V was on average 1.0 eV from the measured one and its dE/dP 7 meV per GPa, though a soft crystal's error per GPa can be many times that, and those tests say nothing of a magnet's slopes."}, "notes": ["The remaining notes are on the crystal's structure and ground state.", "r²SCAN can choose the wrong magnetic order, or give one to a crystal that really has none."], "caution": "Some of these results are doubtful; see the notes after them.", "values": {"gap_slope_with_pressure_meV_per_GPa": -33.4, "gap_slope_with_log_volume_eV": 0.55, "least_direct_gap_slope_with_log_volume_eV": 0.55, "log_moment_slope_with_log_volume": 0.0, "hydrostatic_bulk_modulus_GPa": 16.6}, "structure": {"cell": {"a": 7.738, "b": 8.145, "c": 13.325, "beta": 124.08}, "sites": [["Cs", "4e", 0.224, 0.0669, 0.7478], ["K", "2a", 0, 0, 0], ["Fe", "2d", 0.5, 0, 0.5], ["C", "4e", 0.2652, 0.1288, 0.4646], ["C", "4e", 0.3286, 0.6915, 0.9587], ["C", "4e", 0.411, 0.0284, 0.3352], ["N", "4e", 0.1212, 0.2069, 0.4417], ["N", "4e", 0.2228, 0.6928, 0.4315], ["N", "4e", 0.3581, 0.0474, 0.2351]], "relaxed_in": "r²SCAN", "starting_structure": "a measured one from the Crystallography Open Database"}, "ground_state": {"method": "r²SCAN", "program": "dft", "energy_above_hull_meV_per_atom": 93, "band_gap_eV": 0.97, "magnetic_order": "ferromagnetic", "kind_of_order_is_decided_in_this_method": false}, "notes_on_the_results": {"notes": ["With 2% less and more volume (steps of 0.02 in ln V), and the shape and atoms relaxed, in the same magnetic order, the pressure changes by +0.35 and −0.32 GPa, which is a bulk modulus of 16.6 GPa. Each 1% of volume changes a by 0.41%, b by 0.17% and c by 0.53%, and the angles too.", "The r²SCAN gap changes by −11 meV when squeezed and by +11 meV when stretched, so dE/d ln V is 0.55 eV and dE/dP is −33.4 meV per GPa.", "The gap stays direct, so the least direct gap has nearly the same slope.", "The integral of the spin density's size, which is 0.09 μB per atom, changes by 0.00% when squeezed and by +0.01% when stretched, so d ln m/d ln V is 0.00. The net moment doesn't change.", "A slope of under 1 eV in the volume is within the method's error, so even its sign is unsure.", "The remaining notes are on the crystal's structure and ground state.", "The magnetic order is undecided, since the lowest states are too close to rank with confidence. The spins lie 7.7 Å or more apart and hardly couple, so they would be paramagnetic at all but the lowest temperatures.", "Without a U, the gap in r²SCAN of a compound with moments on an open d shell can be several times too narrow."]}, "run_times": {"this_property": ["r²SCAN relaxation in a fixed cell, 9 runs (32 atoms, 60 k-points, spin-polarised): from 47 s (2 steps) to 1.9 min (5 steps) on 16 vCPUs (AMD EPYC), summing to 11 min.", "r²SCAN single point with band energies, 3 runs (32 atoms, 60 k-points, bands at 48 k-points, spin-polarised): 49 to 58 s each on 16 vCPUs (AMD EPYC), summing to 2.7 min.", "Together these used 3.7 vCPU-hours."]}}